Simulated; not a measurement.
{"series": "The ions of MoCp₃₋ₙFₙ, in the gas", "what_changes": "the number of Cp ligands that F replaces, n", "about": "These values are gathered from the members' own records, and the series may have further members that aren't given here. A pair of members is compared in the methods that have both. The methods disagree on it if two put it in opposite orders, each by more than any stated margin, and it's otherwise too close to tell if one is within that margin. Signs are counted likewise. A percentage is null where the mean size is within the margin. Agreement between methods doesn't show that they're right.", "quantities": [{"quantity": "the vertical ionisation energy, in eV", "methods_and_checks": ["Single points in PySCF, in a triple-zeta basis with diffuse functions (quadruple zeta for CCSD(T)), on ωB97X-D3(BJ) structures, with a shared spin–orbit shift and, unless the value is vertical, zero-point energy. A member may never have been made. The check that follows covers only the members that are marked as within it. On 24 measured vertical ionisation energies of transition metals' compounds (d⁰ and d¹⁰ halides and oxides, metallocenes and two carbonyls), ωB97M-V is off by a mean of 0.22 eV (2.3%), which passes the limit of 5% that was set beforehand, as do its trends."], "members": [{"member": "MoCp2F", "note": "In ωB97M-V, MoCp2F⁺ at the neutral's structure is a mixture of spins (⟨S²⟩ is 0.28, against 0.00 for a pure singlet), and no energy is corrected for that.", "ωB97M-V": 6.24, "PBE0-D3(BJ)": 6.19, "r²SCAN-D4": 6.13, "B2GP-PLYP-D3(BJ)": 6.19}, {"member": "MoCpF2", "note": "The methods disagree on the spin of MoCpF2: the doublet is lower in ωB97M-V, by up to 0.04 eV. The relaxed MoCpF2 is taken as the quartet in every method. ", "ωB97M-V": 7.75, "PBE0-D3(BJ)": 7.72, "r²SCAN-D4": 7.54, "B2GP-PLYP-D3(BJ)": 7.63, "CCSD(T)": 7.73}, {"member": "MoF3", "ωB97M-V": 9.95, "PBE0-D3(BJ)": 9.96, "r²SCAN-D4": 9.66, "B2GP-PLYP-D3(BJ)": 9.86, "CCSD(T)": 9.92}], "agreement": {"margin": 0.05, "all methods": {"on_each_member's_sign": {"agree": 3, "disagree": 0}, "on_each_pair's_order": {"agree": 3, "disagree": 0}}, "PBE0-D3(BJ) against ωB97M-V": {"on_each_member's_sign": {"agree": 3, "disagree": 0}, "on_each_pair's_order": {"agree": 3, "disagree": 0}, "mean_difference": -0.0233, "mean_absolute_difference_as_percent_of_the_mean_size": 0.4, "mean_absolute_difference_in_changes_between_members_as_percent_of_their_mean_size": 1.6}, "r²SCAN-D4 against ωB97M-V": {"on_each_member's_sign": {"agree": 3, "disagree": 0}, "on_each_pair's_order": {"agree": 3, "disagree": 0}, "mean_difference": -0.203, "mean_absolute_difference_as_percent_of_the_mean_size": 2.5, "mean_absolute_difference_in_changes_between_members_as_percent_of_their_mean_size": 4.9}, "B2GP-PLYP-D3(BJ) against ωB97M-V": {"on_each_member's_sign": {"agree": 3, "disagree": 0}, "on_each_pair's_order": {"agree": 3, "disagree": 0}, "mean_difference": -0.0867, "mean_absolute_difference_as_percent_of_the_mean_size": 1.1, "mean_absolute_difference_in_changes_between_members_as_percent_of_their_mean_size": 1.9}, "CCSD(T) against ωB97M-V": {"on_each_member's_sign": {"agree": 2, "disagree": 0}, "on_each_pair's_order": {"agree": 1, "disagree": 0}, "mean_difference": -0.025, "mean_absolute_difference_as_percent_of_the_mean_size": 0.3, "mean_absolute_difference_in_changes_between_members_as_percent_of_their_mean_size": 0.5}}}, {"quantity": "the adiabatic ionisation energy, in eV", "methods_and_checks": ["Single points in PySCF, in a triple-zeta basis with diffuse functions (quadruple zeta for CCSD(T)), on ωB97X-D3(BJ) structures, with a shared spin–orbit shift and, unless the value is vertical, zero-point energy. A member may never have been made. Each ion has the lowest form that any start reached. Other isomers weren't searched for, and may lie lower. The check that follows covers only the members that are marked as within it. On 23 measured adiabatic ionisation energies of transition metals' compounds (small oxides, carbonyls, Cp compounds and three monofluorides), ωB97M-V is off by a mean of 0.22 eV (2.9%), which passes the limit of 5% that was set beforehand, as do its trends."], "members": [{"member": "MoCp2F", "ωB97M-V": 6.09, "PBE0-D3(BJ)": 6.08, "r²SCAN-D4": 6.08, "B2GP-PLYP-D3(BJ)": 5.93}, {"member": "MoCpF2", "note": "The methods disagree on the spin of MoCpF2: the doublet is lower in ωB97M-V, by up to 0.04 eV. The relaxed MoCpF2 is taken as the quartet in every method. Its own record has more doubts.", "ωB97M-V": 7.09, "PBE0-D3(BJ)": 7.05, "r²SCAN-D4": 6.93, "B2GP-PLYP-D3(BJ)": 7.02, "CCSD(T)": 7.09}, {"member": "MoF3", "ωB97M-V": 9.54, "PBE0-D3(BJ)": 9.53, "r²SCAN-D4": 9.31, "B2GP-PLYP-D3(BJ)": 9.49, "CCSD(T)": 9.55}], "agreement": {"margin": 0.05, "all methods": {"on_each_member's_sign": {"agree": 3, "disagree": 0}, "on_each_pair's_order": {"agree": 3, "disagree": 0}}, "PBE0-D3(BJ) against ωB97M-V": {"on_each_member's_sign": {"agree": 3, "disagree": 0}, "on_each_pair's_order": {"agree": 3, "disagree": 0}, "mean_difference": -0.02, "mean_absolute_difference_as_percent_of_the_mean_size": 0.3, "mean_absolute_difference_in_changes_between_members_as_percent_of_their_mean_size": 0.9}, "r²SCAN-D4 against ωB97M-V": {"on_each_member's_sign": {"agree": 3, "disagree": 0}, "on_each_pair's_order": {"agree": 3, "disagree": 0}, "mean_difference": -0.133, "mean_absolute_difference_as_percent_of_the_mean_size": 1.8, "mean_absolute_difference_in_changes_between_members_as_percent_of_their_mean_size": 6.4}, "B2GP-PLYP-D3(BJ) against ωB97M-V": {"on_each_member's_sign": {"agree": 3, "disagree": 0}, "on_each_pair's_order": {"agree": 3, "disagree": 0}, "mean_difference": -0.0933, "mean_absolute_difference_as_percent_of_the_mean_size": 1.2, "mean_absolute_difference_in_changes_between_members_as_percent_of_their_mean_size": 3.2}, "CCSD(T) against ωB97M-V": {"on_each_member's_sign": {"agree": 2, "disagree": 0}, "on_each_pair's_order": {"agree": 1, "disagree": 0}, "mean_difference": 0.005, "mean_absolute_difference_as_percent_of_the_mean_size": 0.1, "mean_absolute_difference_in_changes_between_members_as_percent_of_their_mean_size": 0.4}}}, {"quantity": "the adiabatic electron affinity, in eV", "methods_and_checks": ["Single points in PySCF, in a triple-zeta basis with diffuse functions (quadruple zeta for CCSD(T)), on ωB97X-D3(BJ) structures, with a shared spin–orbit shift and, unless the value is vertical, zero-point energy. A member may never have been made. Each ion has the lowest form that any start reached. Other isomers weren't searched for, and may lie lower. The check that follows covers only the members that are marked as within it. On 36 measured adiabatic electron affinities of transition metals' compounds (mostly oxides and carbonyls, with only two halides), ωB97M-V is off by a mean of 0.20 eV (9.8%), which passes the limit of 12% that was set beforehand, as do its trends."], "members": [{"member": "MoCp2F", "ωB97M-V": 0.75, "PBE0-D3(BJ)": 0.76, "r²SCAN-D4": 0.78, "B2GP-PLYP-D3(BJ)": 0.96}, {"member": "MoCpF2", "note": "The methods disagree on the spin of MoCpF2: the doublet is lower in ωB97M-V, by up to 0.04 eV. The relaxed MoCpF2 is taken as the quartet in every method. ", "ωB97M-V": 1.33, "PBE0-D3(BJ)": 1.2, "r²SCAN-D4": 1.22, "B2GP-PLYP-D3(BJ)": 1.34, "CCSD(T)": 1.42}, {"member": "MoF3", "note": "The triplet of MoF3⁻ lies too close to its quintet to be sure of its spin.", "ωB97M-V": 1.19, "PBE0-D3(BJ)": 1.2, "r²SCAN-D4": 1.17, "B2GP-PLYP-D3(BJ)": 1.22, "CCSD(T)": 1.28}], "agreement": {"margin": 0.05, "all methods": {"on_each_member's_sign": {"agree": 3, "disagree": 0}, "on_each_pair's_order": {"agree": 2, "disagree": 0, "too_close_to_tell": 1}}, "PBE0-D3(BJ) against ωB97M-V": {"on_each_member's_sign": {"agree": 3, "disagree": 0}, "on_each_pair's_order": {"agree": 2, "disagree": 0, "too_close_to_tell": 1}, "mean_difference": -0.0367, "mean_absolute_difference_as_percent_of_the_mean_size": 4.6, "mean_absolute_difference_in_changes_between_members_as_percent_of_their_mean_size": 24.1}, "r²SCAN-D4 against ωB97M-V": {"on_each_member's_sign": {"agree": 3, "disagree": 0}, "on_each_pair's_order": {"agree": 2, "disagree": 0, "too_close_to_tell": 1}, "mean_difference": -0.0333, "mean_absolute_difference_as_percent_of_the_mean_size": 4.9, "mean_absolute_difference_in_changes_between_members_as_percent_of_their_mean_size": 24.1}, "B2GP-PLYP-D3(BJ) against ωB97M-V": {"on_each_member's_sign": {"agree": 3, "disagree": 0}, "on_each_pair's_order": {"agree": 3, "disagree": 0}, "mean_difference": 0.0833, "mean_absolute_difference_as_percent_of_the_mean_size": 7.6, "mean_absolute_difference_in_changes_between_members_as_percent_of_their_mean_size": 34.5}, "CCSD(T) against ωB97M-V": {"on_each_member's_sign": {"agree": 2, "disagree": 0}, "on_each_pair's_order": {"agree": 1, "disagree": 0}, "mean_difference": 0.09, "mean_absolute_difference_as_percent_of_the_mean_size": 7.1, "mean_absolute_difference_in_changes_between_members_as_percent_of_their_mean_size": 0.0}}}, {"quantity": "the peak of the total cross section for ionisation by electrons, in Å²", "methods_and_checks": ["The binary-encounter-Bethe (BEB) model, on PySCF's Hartree–Fock orbitals with its threshold moved to DFT's ionisation energy, or on G₀W₀'s levels from ωB97X-D3(BJ). Both have core potentials beyond Ne. On 1 measured peak cross section of a transition metal's compound, BEB on Hartree–Fock's levels is off by 0.30 Å² (2.0%), but that is too few to judge."], "members": [{"member": "MoCp2F", "BEB on Hartree–Fock's levels": 27.0, "BEB on G₀W₀'s levels": 32.0}, {"member": "MoCpF2", "note": "The methods disagree on the spin of MoCpF2: the doublet is lower in ωB97M-V, by up to 0.04 eV. The relaxed MoCpF2 is taken as the quartet in every method. ", "BEB on Hartree–Fock's levels": 15.7, "BEB on G₀W₀'s levels": 18.8}, {"member": "MoF3", "BEB on Hartree–Fock's levels": 6.95, "BEB on G₀W₀'s levels": 8.33}], "agreement": {"BEB on G₀W₀'s levels against BEB on Hartree–Fock's levels": {"on_each_member's_sign": {"agree": 3, "disagree": 0}, "on_each_pair's_order": {"agree": 3, "disagree": 0}, "mean_difference": 3.16, "mean_absolute_difference_as_percent_of_the_mean_size": 19.1, "mean_absolute_difference_in_changes_between_members_as_percent_of_their_mean_size": 18.1}}}, {"quantity": "the mean static electronic polarisability, in Å³", "methods_and_checks": ["ωB97M-V without its VV10 term, in PySCF, with all electrons in x2c-TZVPPall and diffuse functions. The polarisability is the electronic part alone, from the dipole in small static fields. The check that follows covers only the members that are marked as within it. On 16 measured polarisabilities (of hydrides, halides, three metallocenes and OsO4), ωB97M-V is off by a mean of 0.31 Å³ (3.6%), which passes the limit of 6% that was set beforehand, as do its trends."], "members": [{"member": "MoCp2F", "ωB97M-V": 20.4}, {"member": "MoCpF2", "note": "The methods disagree on the spin of MoCpF2: the doublet is lower in ωB97M-V, by up to 0.04 eV. The relaxed MoCpF2 is taken as the quartet in every method. ", "ωB97M-V": 12.8}, {"member": "MoF3", "ωB97M-V": 5.41}]}]}